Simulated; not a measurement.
{"formula": "CeCl3F", "space_group": "C2/m", "property": "band gap", "method": {"name": "HSE06, without phonons or spin–orbit coupling, but for the values that name the coupling", "program": "dft", "known_error": "In our three tests on gaps that end in an empty f level, HSE06 without spin–orbit coupling lay 0 to 1.1 eV above the measured optical gap."}, "notes": ["The change that spin–orbit coupling makes to the gap is from HSE06 made self-consistent with it.", "Coordinates of k are in the reciprocal axes of the conventional cell."], "caution": "The crystal's structure or ground state is in some doubt; see the notes after the results.", "values": {"band_gap_eV": 2.09, "gap_type": "indirect", "valence_top_at": "Γ", "conduction_bottom_at": "zone-boundary point k = (0, 1, 0)", "least_direct_gap_eV": 2.17, "least_direct_gap_at": "Γ", "band_gap_with_spin_orbit_eV": 1.96, "gap_type_with_spin_orbit": "indirect, but nearly direct", "least_direct_gap_with_spin_orbit_eV": 1.99}, "structure": {"cell": {"a": 10.413, "b": 8.339, "c": 7.612, "beta": 135.97}, "sites": [["Ce", "4i", 0.1234, 0, 0.393], ["Cl", "4i", 0.2079, 0, 0.138], ["Cl", "8j", 0.0448, 0.3106, 0.2748], ["F", "4i", 0.158, 0, 0.7112]], "relaxed_in": "r²SCAN+rVV10", "starting_structure": "a calculated one from the Alexandria database"}, "ground_state": {"method": "r²SCAN+rVV10", "program": "dft", "energy_above_hull_meV_per_atom": 35, "band_gap_eV": 1.09, "magnetic_order": "none"}, "notes_on_the_results": {"notes": ["The remaining notes are on the crystal's structure and ground state.", "The crystal's relaxation moved far from the starting structure.", "The crystal's strongest bonds, judged by their lengths, formed layers before its relaxation, and now form a three-dimensional network."]}, "run_times": {"this_property": ["HSE06 single point (10 atoms, 4×4×4 k-mesh): 46 s on 16 vCPUs (AMD EPYC).", "r²SCAN+SOC single point with band energies (10 atoms, 3×3×3 k-mesh, with a search for the band edges over many further k-points): 8 s on 16 vCPUs (AMD EPYC).", "HSE06 single point with band energies (10 atoms, 3×3×3 k-mesh, bands at 5 k-points): 47 s on 16 vCPUs (AMD EPYC).", "HSE06+SOC single point with band energies (10 atoms, 3×3×3 k-mesh, bands at 1 k-point): 3.3 min on 16 vCPUs (AMD EPYC).", "r²SCAN single point, 2 runs (10 atoms): 8 s (45 k-points) and 20 s (180 k-points) on 4 vCPUs (Intel Xeon).", "r²SCAN single point with band energies, 2 runs (10 atoms, 45 k-points): 9 s (bands at 5 k-points) and 18 s (bands at 68 k-points) on 4 vCPUs.", "Together these used 84 vCPU-minutes."]}}